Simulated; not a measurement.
{"formula": "RbLiLa2S4", "space_group": "Cmcm", "property": "refractive index and optical absorption", "method": {"name": "r²SCAN+rVV10 by independent particles, moved to HSE06's gap, without excitons, local fields, phonons or spin–orbit coupling", "program": "dft", "known_error": "In our tests on 54 crystals with direct gaps over 1.2 eV, it missed the refractive index measured below the gap by 3% on average, while Abbe numbers were about a quarter too high, and absorption near the edge was often only half the measured."}, "notes": ["r²SCAN+rVV10 misplaces the f levels of La, so the transitions from or to them are unreliable.", "The onsets share the error of HSE06's gap. In our tests on 150 semiconductors to which it gave 1 to 4 eV, HSE06 missed the measured gap by 0.3 eV on average, and was up to about 1 eV too narrow in ionic ones.", "Coordinates of k are in the reciprocal axes of the conventional cell.", "The remaining notes are on the crystal's structure and ground state.", "The gap in r²SCAN+rVV10 is typically 20 to 30% too narrow, by our tests."], "structure": {"cell": {"a": 4.244, "b": 14.132, "c": 14.402}, "sites": [["Rb", "4c", 0, 0.1061, 0.25], ["Li", "4c", 0, 0.8334, 0.25], ["La", "8f", 0, 0.3664, 0.0598], ["S", "4a", 0, 0, 0], ["S", "4c", 0, 0.4207, 0.25], ["S", "8f", 0, 0.2598, 0.61]], "relaxed_in": "r²SCAN+rVV10", "starting_structure": "a calculated one from the Alexandria database"}, "values": {"refractive_index_at_long_wavelengths": 2.2, "electronic_permittivity": 4.83, "refractive_index_at_589_nm": 2.31, "refractive_index_at_589_nm_by_polarisation": {"along a": 2.33, "along b": 2.28, "along c": 2.32}, "birefringence_at_long_wavelengths": 0.041, "birefringence_at_589_nm": 0.05, "abbe_number": 14, "onset_of_direct_absorption_at_1_per_μm_eV": 3.31, "onset_above_band_gap_eV": 0.48, "onset_of_direct_absorption_at_10_per_μm_eV": 3.57, "direct_absorption_at_589_nm_per_μm": 0, "efficiency_of_an_ideal_solar_cell_0.5_μm_thick_by_direct_absorption_percent": 2.2}, "ground_state": {"method": "r²SCAN+rVV10", "program": "dft", "energy_above_hull_meV_per_atom": 5, "magnetic_order": "none"}, "notes_on_the_results": {"notes": ["Every transition is moved up by 0.53 eV, which makes the least direct gap 2.87 eV, as in HSE06. The band gap in HSE06 is 2.83 eV, and without phonons nothing is absorbed between the two.", "The transition across r²SCAN+rVV10's least direct gap, at a point near k = (0, 1, 0.33), is forbidden or nearly so: its Kane energy 2|p|²/m is under 0.01 eV. The first transition at that point whose mean Kane energy is 1 eV or more lies 0.55 eV higher.", "Direct absorption that is under 1 per μm, but can still matter in a thick piece, begins at the least direct gap of 2.87 eV.", "The polarisations' onsets lie close together: their spread, from where one reaches 1 per μm to where all do, is 0.08 eV.", "Up to 10 eV, the mean ε₂, smoothed by 0.1 eV, has peaks of 1.5 at 3.7 eV, 6.2 at 4.9 eV and 6.8 at 7.4 eV.", "Sunlight (AM1.5G) offers 2.9 mA/cm² above the band gap of 2.83 eV, of which a film 500 nm thick on a mirror, with no reflection at its front, absorbs 1.0. With only the radiative loss of a perfect absorber with that gap, a film's efficiency would be 2.2%."]}, "run_times": {"this_property": ["HSE06 single point with band energies (16 atoms, 24 k-points, bands at 5 k-points): 12 s on 16 vCPUs (AMD EPYC).", "r²SCAN+rVV10 single point with independent-particle optics (16 atoms, 48 k-points, 24-point k-mesh for the optics, 184 bands, k·p interpolation between the k-points): 85 s on 4 vCPUs (AMD EPYC).", "r²SCAN+rVV10 single point with independent-particle optics (16 atoms, 48 k-points, 1 k-point for the optics, 77 empty bands): 32 s on 4 vCPUs (AMD EPYC).", "Together these used 11 vCPU-minutes."]}}